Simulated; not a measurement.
{"formula": "NaAcW2O8", "space_group": "I-4", "property": "band gap", "method": {"name": "HSE06, without phonons or spin–orbit coupling, but for the values that name the coupling", "program": "dft"}, "notes": ["The change that spin–orbit coupling makes to the gap is from HSE06 made self-consistent with it.", "Coordinates of k are in the reciprocal axes of the conventional cell."], "structure": {"cell": {"a": 5.454, "c": 11.811}, "sites": [["Na", "2a", 0, 0, 0], ["Ac", "2c", 0, 0.5, 0.25], ["W", "2b", 0, 0, 0.5], ["W", "2d", 0, 0.5, 0.75], ["O", "8g", 0.1426, 0.2299, 0.4151], ["O", "8g", 0.1406, 0.7362, 0.8324]], "relaxed_in": "r²SCAN", "starting_structure": "a calculated one from the Alexandria database"}, "values": {"band_gap_eV": 5.94, "gap_type": "indirect", "valence_top_at": "Γ", "conduction_bottom_at": "zone-boundary point k = (0, 0, 1)", "least_direct_gap_eV": 5.99, "least_direct_gap_at": "Γ", "band_gap_with_spin_orbit_eV": 5.88, "least_direct_gap_with_spin_orbit_eV": 5.93}, "ground_state": {"method": "r²SCAN", "program": "dft", "energy_above_hull_meV_per_atom": 0, "band_gap_eV": 4.87, "band_gap_with_spin_orbit_eV": 4.81, "magnetic_order": "none"}, "notes_on_the_results": {"on_the_method": {"known_error": "In our tests on 35 oxides of early transition metals to which it gave over 4 eV, HSE06's gap was always wider than the measured one, mostly an edge of absorption, by 1.0 eV on average."}}, "run_times": {"this_property": ["HSE06 single point with band energies, 2 runs (12 atoms): 13 s (3×3×3 k-mesh, bands at 1 k-point) and 33 s (32 k-points, bands at 3 k-points) on 16 vCPUs (Intel Xeon).", "HSE06+SOC single point with band energies (12 atoms, 3×3×3 k-mesh, bands at 1 k-point): 1.9 min on 32 vCPUs (Intel Xeon).", "Together these used 74 vCPU-minutes."]}}